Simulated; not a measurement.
{"formula": "YMg14Cu", "space_group": "Amm2", "property": "electric field gradients and quadrupole couplings", "method": {"name": "r²SCAN", "program": "dft", "known_error": "In our tests on 74 crystals, 83 quadrupole couplings of various elements lay typically 10% from the measured ones, and within 25% four times in five, though small ones can be far off."}, "notes": ["The gradients are for atoms at rest. Vzz is the tensor's principal value of largest size. A coupling is the size of eQVzz/h, for the isotope's tabulated quadrupole moment Q (Stone, IAEA, INDC(NDS)-0833, 2021). A site's number counts its element's sites in the structure's order."], "caution": "The crystal's structure or ground state is in some doubt; see the notes after the results.", "structure": {"cell": {"a": 10.144, "b": 6.186, "c": 11.463}, "sites": [["Y", "2a", 0, 0, 0], ["Mg", "2b", 0.5, 0, 0.0199], ["Mg", "2b", 0.5, 0, 0.5161], ["Mg", "4c", 0.2153, 0, 0.3739], ["Mg", "4c", 0.2609, 0, 0.8531], ["Mg", "4d", 0, 0.2386, 0.7482], ["Mg", "4e", 0.5, 0.2437, 0.2681], ["Mg", "8f", 0.2491, 0.249, 0.6081], ["Cu", "2a", 0, 0, 0.5413]], "relaxed_in": "r²SCAN", "starting_structure": "a calculated one from the Alexandria database"}, "values": {"sites": {"Y": {"Vzz_1e21_V_per_m2": 3.51, "asymmetry": 0.31}, "Mg1": {"Vzz_1e21_V_per_m2": 0.48, "asymmetry": 0.08, "isotope": "25Mg", "quadrupole_coupling_size_MHz": 2.31, "highest_NQR_line_MHz": 0.691}, "Mg2": {"Vzz_1e21_V_per_m2": 0.41, "asymmetry": 0.01, "isotope": "25Mg", "quadrupole_coupling_size_MHz": 1.95, "highest_NQR_line_MHz": 0.586}, "Mg3": {"Vzz_1e21_V_per_m2": 0.35, "asymmetry": 0.4, "isotope": "25Mg", "quadrupole_coupling_size_MHz": 1.69, "highest_NQR_line_MHz": 0.493}, "Mg4": {"Vzz_1e21_V_per_m2": -0.33, "asymmetry": 0.57, "isotope": "25Mg", "quadrupole_coupling_size_MHz": 1.61, "highest_NQR_line_MHz": 0.457}, "Mg5": {"Vzz_1e21_V_per_m2": -1.14, "asymmetry": 0.15, "isotope": "25Mg", "quadrupole_coupling_size_MHz": 5.48, "highest_NQR_line_MHz": 1.64}, "Mg6": {"Vzz_1e21_V_per_m2": -0.31, "asymmetry": 0.78, "isotope": "25Mg", "quadrupole_coupling_size_MHz": 1.5, "highest_NQR_line_MHz": 0.412}, "Mg7": {"Vzz_1e21_V_per_m2": -0.47, "asymmetry": 0.77, "isotope": "25Mg", "quadrupole_coupling_size_MHz": 2.27, "highest_NQR_line_MHz": 0.623}, "Cu": {"Vzz_1e21_V_per_m2": -2.07, "asymmetry": 0.09, "Vzz_axis": "along b", "isotope": "63Cu", "quadrupole_coupling_size_MHz": 11.0, "highest_NQR_line_MHz": 5.51}}}, "ground_state": {"method": "r²SCAN", "program": "dft", "energy_above_hull_meV_per_atom": 63, "magnetic_order": "none"}, "notes_on_the_results": {"notes": ["By Löwdin's projections, Cu's d orbitals hold 9.82 electrons, and dxy + dx²−y² − (dxz + dyz)/2 − dz² is +0.02, with z along the axis of Vzz. These counts move charge from anions to cations, so they compare only between sites with like neighbours, and to about 0.03 electron. A positive imbalance makes Vzz more positive, but uneven p orbitals, which aren't counted, often outweigh it.", "At Y, Mg1, Mg2, Mg3, Mg4, Mg5, Mg6 and Mg7, a coarser mesh of k-points may change the gradient by up to a quarter, or by 0.04 × 10²¹ V/m² where it is small.", "The remaining notes are on the crystal's structure and ground state.", "Learned potentials relaxed some other structures of this formula and put them higher, and DFT didn't calculate them, so one may still be lower."]}, "run_times": {"this_property": ["r²SCAN single point with electric field gradients, 2 runs (16 atoms): 12 s (320 k-points) and 23 s (648 k-points) on 16 vCPUs (AMD EPYC).", "r²SCAN single point (16 atoms, 648 k-points): 34 s on 16 vCPUs (AMD EPYC).", "Together these used 18 vCPU-minutes."]}}